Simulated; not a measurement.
{"formula": "AcPaS4", "space_group": "P4/mmm", "property": "effective masses", "method": {"name": "r²SCAN+rVV10 without spin–orbit coupling or phonons, as the bare bands' conductivity masses, averaged over each edge's carriers at 300 K", "program": "The DFT code and BoltzTraP2 26.3.1", "known_error": "We have no test on f bands, whose masses depend strongly on the functional."}, "notes": ["A carrier's mass is the harmonic mean over directions.", "The distance to the next band is the least at one k-point, among the states within 0.1 eV of the edge.", "In reality an actinide's 5f bands are much changed by spin–orbit coupling and by correlation, which are left out, so the figures for any edge that is made of them are only a rough guide.", "The remaining notes are on the crystal's structure and ground state.", "Few compounds of Pa have been made, so a missing competing phase is likelier than usual.", "With spin–orbit coupling a gap in r²SCAN+rVV10 is usually too narrow, so it needn't be nearer the real one than the gap without."], "caution": "Some of these results are doubtful; see the notes after them.", "structure": {"cell": {"a": 4.68, "c": 6.83}, "sites": [["Ac", "1a", 0, 0, 0], ["Pa", "1d", 0.5, 0.5, 0.5], ["S", "4i", 0, 0.5, 0.2748]], "relaxed_in": "r²SCAN+rVV10", "starting_structure": "a calculated one from the Alexandria database"}, "values": {"electron_mass_mₑ": 2.3, "electron_masses_by_direction_mₑ": {"in the ab plane": 2.2, "along c": 2.5}, "electron_density_of_states_mass_mₑ": 2.4, "effective_density_of_conduction_states_at_300_K_per_cm3": 9.5e+19, "conduction_bottom_at": "A", "distance_to_the_next_conduction_band_eV": 0.24, "hole_mass_mₑ": 0.56, "hole_masses_by_direction_mₑ": {"in the ab plane": 0.41, "along c": 2.0}, "hole_density_of_states_mass_mₑ": 0.67, "effective_density_of_valence_states_at_300_K_per_cm3": 1.4e+19, "valence_top_at": "M", "distance_to_the_next_valence_band_eV": 0.43}, "ground_state": {"method": "r²SCAN+rVV10", "program": "dft", "energy_above_hull_meV_per_atom": 24, "magnetic_order": "none"}, "notes_on_the_results": {"notes": ["The gap of these bands, 0.58 eV, is well under HSE06's with spin–orbit coupling, 1.22, so their edges may be other states than the real ones, or have other shapes.", "The remaining notes are on the crystal's structure and ground state.", "At its size, the gap in r²SCAN+rVV10 is typically 20 to 40% too narrow, by our tests, and can be under half the real one."]}, "run_times": {"this_property": ["r²SCAN+rVV10 single point with band energies, 4 runs (6 atoms, 150 k-points): from 12 s (bands at 3 k-points) to 24 s (bands at 156 k-points) on 4 vCPUs (AMD EPYC), summing to 70 s.", "r²SCAN+rVV10 single point with band energies, 2 runs (6 atoms, 150 k-points, bands at 320 k-points): 10 to 12 s each on 16 vCPUs (AMD EPYC).", "BoltzTraP2, band interpolation and Boltzmann transport (6 atoms, 6 bands, 290 irreducible k-points): 17 s on 4 vCPUs (AMD EPYC).", "Together these used 12 vCPU-minutes."]}}